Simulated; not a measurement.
{"film": "organosilicate glass (SiCOH) with CH₂ as a quarter of its bridges", "guest": "Cu", "charge": "0", "method": "Plane-wave PAW DFT in our DFT code, at Γ, in fixed periodic cells with one added atom of the guest. Many starts were proposed by a learned potential, and r²SCAN found every structure here, with a cutoff of 330 eV, coarse grids and a held total spin. Energies are single points at those structures, with a free spin and the program's search for lower electronic states, in r²SCAN, r²SCAN+rVV10 and PBEsol at 570 eV, and in HSE06 and DD-PBE0 at 510 eV. (The cutoffs are smooth, and the program's warnings quote their upper ends, 10% higher.) Another method may prefer another site, spin or path than r²SCAN's. DD-PBE0 is PBE0 with 1/ε∞ of exact exchange, here 0.44. A full shell with a wide gap was tested for a magnetic state only in r²SCAN. There is no spin–orbit coupling, and no thermal or zero-point term. A cell's highest filled and lowest empty Kohn–Sham levels are given where they lie at the guest, shifted for its images, which can put them outside the gap.", "cells": "The film is modelled by 5 periodic cells, with no surface, which were chosen from 12 for a low energy and a wide gap. Each was built from chosen groups, with no dangling bond, by Wooten, Winer and Weaire's bond switching on our own rough springs, at a chosen 1.75 g/cm³, so its chemistry is assumed, and a deposited film has more defects. The learned potential PET-MAD-S 1.6 then relaxed each, with or without a brief anneal, and kept whichever of 50 or more local disturbances lowered it, and r²SCAN+rVV10 relaxed it to zero stress. This record uses 3 of them.", "check_against_measurements": "This film and charge haven't been checked. In the method's main check, which it missed, singly charged ions' barriers in SiO₂ and As₂Se₃ were about a quarter too low. Six looser comparisons were from 56% too low to 31% too high, and four disputed or doubtful measurements were missed by factors of 2 to 9.", "known_errors": "Cells' barriers scatter by a median 21% of their mean. A missed chain leaves a barrier too high, and a missed site too low. Searched twice as hard from another seed, 11 barriers under 2.8 eV moved by a mean of 7% (37% at worst). Higher ones are usually too high: 11 moved by a mean of 12% (39% at worst), mostly downwards. The RPA, at r²SCAN's structures, differed from 113 full shells' barriers by a mean of 4%, and VASP's r²SCAN from 14 barriers by 1%. In cells four times as large, 9 barriers at charge +1 moved by a mean of 1.4%, and 3 other saddles weren't found again. Real films have rarer and deeper traps, and other defects, than a few small cells do.", "film_alone": {"atoms_in_a_cell": {"Si": 32, "C": 16, "O": 48, "H": 32}, "density_g_per_cm3": 1.85, "r²SCAN_permittivity_at_Γ_as_a_median_of_three_cells": {"static": 3.51, "optical": 2.25}, "gap_at_Γ_eV": {"r²SCAN": 5.6, "r²SCAN+rVV10": 5.43, "PBEsol": 5.04, "HSE06": 6.34, "DD-PBE0": 8.67}}, "definitions": "A cell's barrier is the highest top on the lowest chain of hops found that takes the guest from its lowest site to a site at least 10 Å away, and counts from the lowest site. The search, in r²SCAN, pulled the guest from the low sites in many directions, ran elastic bands between some of them, converged the saddles that mattered, and relaxed to both sides of each. The other methods were run only at the first site and r²SCAN's one or two highest tops, so they can miss their own highest. It's that atom's own barrier, with no field and no other defect. The charge is the whole cell's, and the barrier has no correction for its images. The film's strain energy is that of its atoms as they stand, with the guest taken away, over the untouched film. Its lasting change compares the last site with the first, each emptied and relaxed. Two of the film's atoms count as bonded up to 0.33 Å over their covalent radii's sum, unless both are Si, Ge, B or P and they share two or more N, O or C neighbours. A bond is listed as broken or made only if their distance also changes by over 0.5 Å, and a metal's contacts with metals, Si or Ge aren't listed.", "this_charge's_mean_energy_over_the_stablest_at_mid-gap_eV": {"r²SCAN": 0.66, "HSE06": 1.18}, "mean_barrier_eV": {"r²SCAN": 0.96, "r²SCAN+rVV10": 0.95, "PBEsol": 0.81, "HSE06": 0.88, "DD-PBE0": 0.95}, "methods_spread_percent_of_r²SCAN's": 16, "methods_agree_on_the_cells'_order": true, "rates": {"about": "log₁₀ of the rate a second of such a move, from each method's mean barrier, with an assumed prefactor of 10¹³ a second, no field, and the film and the charge unchanged. An error of 0.2 eV is 1.5 powers of ten at 400 °C.", "100 °C": {"r²SCAN": 0.0, "r²SCAN+rVV10": 0.2, "PBEsol": 2.1, "HSE06": 1.1, "DD-PBE0": 0.2, "r²SCAN's_slowest_and_fastest_cells": [-4.2, 4.5]}, "400 °C": {"r²SCAN": 5.8, "r²SCAN+rVV10": 5.9, "PBEsol": 6.9, "HSE06": 6.4, "DD-PBE0": 5.9, "r²SCAN's_slowest_and_fastest_cells": [3.5, 8.3]}}, "by_cell": {"cell 1": {"search": "179 pulls and 27 bands met 64 sites and 9 converged saddles, in 7,808 force calls, of which the last 3,712 gained little or nothing.", "barrier_eV": {"r²SCAN": 1.27, "r²SCAN+rVV10": 1.25, "PBEsol": 1.09, "HSE06": 1.27, "DD-PBE0": 1.4}, "r²SCAN": {"lowest_site": {"film's_bonds_changed": {"broken": {"C–H": 1}}, "neighbours_Å": "H 1.49, C 1.97, O 2.02", "guest's_Bader_charge_e": 0.66, "cell's_moment_μB": 1.0, "guest's_Hirshfeld_moment_μB": 0.5, "highest_filled_level": {"over_the_film's_valence_edge_eV": 1.95, "share_on_the_guest": 0.35}, "lowest_empty_level": {"over_the_film's_valence_edge_eV": 3.24, "share_on_the_guest": 0.45}, "film's_strain_energy_eV": 4.81, "atoms_within_3.6_Å_of_the_guest_xyz": "H -0.44 -1.18 -0.80; C 1.46 0.79 -1.06; O -0.55 1.04 1.64; H 2.21 0.00 -1.15; O 1.06 -2.17 1.57; Si 0.66 0.97 -2.68; O -2.77 1.12 0.31; Si -2.18 1.28 1.81; Si 0.47 0.89 2.97; Si 2.25 2.25 -0.26; H -2.75 -1.58 -0.69; O 2.01 0.73 2.50; O 0.07 -0.42 -3.27; H 1.61 -2.57 -1.31; O -0.61 2.01 -2.57; O 1.34 2.94 0.94; O 0.05 -0.58 3.53"}, "highest_top": {"distance_from_the_lowest_site_Å": 0.9, "film's_bonds_changed_since_then": "none", "neighbours_Å": "H 1.48, O 1.99, O 2.50", "guest's_Bader_charge_e": 0.37, "cell's_moment_μB": 1.0, "guest's_Hirshfeld_moment_μB": 0.31, "highest_filled_level": {"over_the_film's_valence_edge_eV": 3.57, "share_on_the_guest": 0.29}, "lowest_empty_level": {"over_the_film's_valence_edge_eV": 4.79, "share_on_the_guest": 0.23}, "film's_strain_energy_eV": 2.26, "atoms_within_3.6_Å_of_the_guest_xyz": "H -0.30 1.04 -1.00; O 0.78 -1.32 1.28; C 1.14 1.62 -1.35; H 1.83 0.77 -1.38; O -0.82 1.91 1.39; H 1.32 -1.79 -1.62; Si 0.19 -1.23 2.83; Si 1.87 -2.43 0.65; H -2.97 -0.70 -0.89; Si 0.19 1.75 2.68; O 1.73 1.55 2.23; O -0.23 0.27 3.26; C 1.47 -2.76 -1.14; Si 0.40 1.80 -2.99; H 0.52 -3.29 -1.21; Si -2.43 2.12 1.52; O -0.19 0.39 -3.54"}, "hops": [{"top_eV": 1.27, "neighbours_at_the_top_Å": "H 1.48, O 1.99, O 2.50", "next_site_eV": 0.39, "neighbours_there_Å": "O 2.11", "guest_moves_Å": 4.7, "film's_largest_move_Å": 2.1, "lesser_sites_passed": 1}, {"top_eV": 1.18, "neighbours_at_the_top_Å": "O 2.10, O 2.24", "next_site_eV": 0.4, "neighbours_there_Å": "O 2.12", "guest_moves_Å": 9.7, "film's_largest_move_Å": 0.2, "lesser_sites_passed": 2}], "film's_bonds_changed_at_the_end": {"made": {"C–H": 1}}, "lasting_change_in_the_film_eV": 0.0}}, "cell 2": {"search": "165 pulls and 25 bands met 63 sites and 10 converged saddles, in 6,678 force calls, until nothing was left to try.", "barrier_eV": {"r²SCAN": 0.63, "r²SCAN+rVV10": 0.63, "PBEsol": 0.51, "HSE06": 0.43, "DD-PBE0": 0.42}, "r²SCAN": {"lowest_site": {"film's_bonds_changed": {"broken": {"C–H": 1}}, "neighbours_Å": "H 1.51, C 1.95, O 2.13", "guest's_Bader_charge_e": 0.64, "cell's_moment_μB": 1.0, "guest's_Hirshfeld_moment_μB": 0.5, "highest_filled_level": {"over_the_film's_valence_edge_eV": 1.8, "share_on_the_guest": 0.35}, "lowest_empty_level": {"over_the_film's_valence_edge_eV": 3.1, "share_on_the_guest": 0.44}, "film's_strain_energy_eV": 4.68, "atoms_within_3.6_Å_of_the_guest_xyz": "H -0.94 0.28 -1.14; C 1.03 1.63 0.29; O 0.10 -2.00 0.72; H 1.84 1.29 0.94; O -1.24 -0.51 2.31; H -2.05 1.99 0.35; Si -0.14 -1.73 2.35; Si 1.70 2.03 -1.35; O 1.87 0.77 -2.41; Si 0.06 2.95 1.20; H 1.44 -2.03 -2.14; Si 0.46 -3.24 -0.32; O 2.96 -1.35 0.59; H 1.22 0.07 3.13; C -1.81 2.82 1.02; C 1.40 -1.01 3.06; H -2.76 -0.62 -2.09"}, "highest_top": {"distance_from_the_lowest_site_Å": 0.9, "film's_bonds_changed_since_then": {"made": {"C–H": 1}}, "neighbours_Å": "H 1.75, O 2.08", "guest's_Bader_charge_e": 0.15, "cell's_moment_μB": 1.0, "guest's_Hirshfeld_moment_μB": 0.49, "highest_filled_level": {"over_the_film's_valence_edge_eV": 3.6, "share_on_the_guest": 0.43}, "lowest_empty_level": {"over_the_film's_valence_edge_eV": 4.84, "share_on_the_guest": 0.36}, "film's_strain_energy_eV": 0.28, "atoms_within_3.6_Å_of_the_guest_xyz": "H 0.53 1.66 -0.08; O 0.73 -1.62 1.08; H 1.92 1.34 1.04; C 1.44 2.13 0.45; O -0.59 -0.05 2.65; H -2.11 -0.17 -1.74; Si 0.51 -1.27 2.69; Si 1.10 -2.81 0.00; H -1.49 2.54 0.66; H -2.72 -1.24 -0.52; C -2.50 -1.18 -1.58; H 2.08 -1.59 -1.82; O -0.28 -3.08 -0.85; Si -1.12 -2.33 -2.05; O -0.04 -1.55 -2.97; O 2.54 1.26 -2.08"}, "hops": [{"top_eV": 0.63, "top_is": "the highest point of a pull or a band, as no saddle converged", "neighbours_at_the_top_Å": "H 1.75, O 2.08", "next_site_eV": 0.2, "neighbours_there_Å": "O 2.12", "guest_moves_Å": 3.7, "film's_largest_move_Å": 1.8, "lesser_sites_passed": 1}, {"top_eV": 0.42, "neighbours_at_the_top_Å": "none (the nearest is H at 2.75)", "next_site_eV": 0.33, "neighbours_there_Å": "O 2.15", "guest_moves_Å": 3.6, "film's_largest_move_Å": 0.1, "lesser_sites_passed": 1}, {"top_eV": 0.42, "neighbours_at_the_top_Å": "O 2.52", "next_site_eV": 0.34, "neighbours_there_Å": "O 2.16", "guest_moves_Å": 2.3, "film's_largest_move_Å": 0.1}, {"top_eV": 0.5, "neighbours_at_the_top_Å": "O 2.44, O 2.50", "next_site_eV": 0.31, "neighbours_there_Å": "O 2.13", "guest_moves_Å": 3.3, "film's_largest_move_Å": 0.1}], "film's_bonds_changed_at_the_end": {"made": {"C–H": 1}}, "lasting_change_in_the_film_eV": 0.0}}, "cell 3": {"search": "145 pulls and 30 bands met 75 sites and 10 converged saddles, in 7,137 force calls, of which the last 3,637 gained little or nothing.", "barrier_eV": {"r²SCAN": 0.98, "r²SCAN+rVV10": 0.96, "PBEsol": 0.82, "HSE06": 0.95, "DD-PBE0": 1.04}, "r²SCAN": {"lowest_site": {"film's_bonds_changed": {"broken": {"C–H": 1}}, "neighbours_Å": "H 1.49, C 1.97, O 2.12", "guest's_Bader_charge_e": 0.61, "cell's_moment_μB": 1.0, "guest's_Hirshfeld_moment_μB": 0.5, "highest_filled_level": {"over_the_film's_valence_edge_eV": 1.8, "share_on_the_guest": 0.35}, "lowest_empty_level": {"over_the_film's_valence_edge_eV": 3.08, "share_on_the_guest": 0.44}, "film's_strain_energy_eV": 4.71, "atoms_within_3.6_Å_of_the_guest_xyz": "H -0.99 0.75 -0.83; C 1.81 0.63 -0.47; O 0.26 -1.43 1.54; H 2.41 -0.13 0.02; H -2.97 -0.46 0.39; Si 2.06 0.50 -2.26; Si 1.11 -0.74 2.80; Si 2.16 2.30 0.14; Si -0.16 -3.00 1.17; O 1.46 -0.91 -2.79; O 0.51 0.72 3.17; O 1.12 2.89 1.26; O 0.61 -3.34 -0.19; O 2.64 -0.50 2.30; O -1.74 -2.99 0.91"}, "highest_top": {"distance_from_the_lowest_site_Å": 0.3, "film's_bonds_changed_since_then": "none", "neighbours_Å": "H 1.47, O 2.03", "guest's_Bader_charge_e": 0.3, "cell's_moment_μB": 1.0, "guest's_Hirshfeld_moment_μB": 0.4, "highest_filled_level": {"over_the_film's_valence_edge_eV": 3.43, "share_on_the_guest": 0.34}, "lowest_empty_level": {"over_the_film's_valence_edge_eV": 4.72, "share_on_the_guest": 0.27}, "film's_strain_energy_eV": 1.92, "atoms_within_3.6_Å_of_the_guest_xyz": "H 0.34 0.99 -1.03; O 0.37 -1.38 1.45; C 1.88 0.81 -0.73; H 2.23 -0.06 -0.17; H -2.77 -0.44 0.21; Si 1.30 -0.68 2.65; Si 0.00 -2.95 1.04; O 0.73 0.79 3.02; O 0.83 -3.27 -0.29; Si 2.37 2.43 -0.07; Si 2.29 0.64 -2.49; O -1.57 -2.98 0.73; O 1.37 3.01 1.08; O 2.80 -0.46 2.06; O 1.69 -0.77 -3.00"}, "hops": [{"top_eV": 0.98, "neighbours_at_the_top_Å": "H 1.47, O 2.03", "next_site_eV": 0.21, "neighbours_there_Å": "O 2.09", "guest_moves_Å": 2.9, "film's_largest_move_Å": 1.7, "lesser_sites_passed": 1}, {"top_eV": 0.43, "neighbours_at_the_top_Å": "none (the nearest is H at 2.32)", "next_site_eV": 0.28, "neighbours_there_Å": "O 2.14", "guest_moves_Å": 4.3, "film's_largest_move_Å": 0.1, "lesser_sites_passed": 4}, {"top_eV": 0.52, "neighbours_at_the_top_Å": "H 2.12, O 2.54", "next_site_eV": 0.28, "neighbours_there_Å": "O 2.17", "guest_moves_Å": 5.0, "film's_largest_move_Å": 0.1}], "film's_bonds_changed_at_the_end": {"made": {"C–H": 1}}, "lasting_change_in_the_film_eV": 0.0}}}, "doubts": ["Some of these results are doubtful; see the notes after them."], "notes_on_the_results": {"doubts": ["The highest top in cell 2 is the highest point of a pull or a band, as no saddle converged, so it's rough, and more often too high than too low."]}, "run_times": ["further relaxations at one charge, in r²SCAN at the searches' cutoff, in our DFT code, 3 runs (129 atoms): 97 to 115 s each on one H200.", "a stretch of the search for hops, in r²SCAN at the searches' cutoff, in our DFT code, 3 runs (129 atoms): 1,470 to 1,713 s each on one H200.", "bands that could complete a lower chain, in r²SCAN at the searches' cutoff, in our DFT code, 3 runs (129 atoms): 31 to 93 s each on one H100.", "single points in r²SCAN, with the search for lower states, in our DFT code, 7 runs (128 to 129 atoms): 231 to 665 s each on 8 vCPUs (AMD EPYC, Intel Xeon).", "single points in r²SCAN, then r²SCAN+rVV10, then PBEsol, with the search for lower states, in our DFT code, 8 runs (129 atoms): 148 to 337 s each on 8 vCPUs (AMD EPYC).", "single points in HSE06, then DD-PBE0, with the search for lower states, in our DFT code, 8 runs (129 atoms): 24 to 46 s each on one H200.", "relaxations of the film with the guest taken out, in r²SCAN at the searches' cutoff, in our DFT code, 3 runs (128 atoms): 171 to 232 s each on 4 vCPUs (Intel Xeon)."]}